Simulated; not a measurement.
{"step": "Mo(PF)F2* → Mo(PF)F* + F*", "face": "Mo(110)", "about": "Part of a network of reactions for the thermal atomic layer deposition of Mo on itself. The slab was cut from the crystal at rev-vdW-DF2's lattice (a = 3.149 Å), and is 6.7 Å thick, with its lowest 50% of atoms held. In rev-vdW-DF2's tests of this slab with Cl, CO and an adatom, a finer k-mesh than the energies' moved an energy of adsorption by up to 0.03 eV (1.5%), a wider cell (where the site was the same) by 0.02 eV (0.8%), and more held layers by 0.02 eV (0.9%), where the percentages are of those energies' mean size. ", "method": "Plane-wave PAW DFT in our DFT code. rev-vdW-DF2 made the structures and vibrations, from starts that learned potentials proposed, and r²SCAN+rVV10, optB88-vdW and RPBE are single points on those structures. optB88-vdW is close kin to rev-vdW-DF2, so their agreement shows little, and RPBE has no dispersion, so it binds large fragments too weakly. A star marks what is adsorbed. Each fragment is alone in its cell on a clean face, where a film that grows is crowded and rough. Energies are electronic, with no zero-point energy unless they say so. The slab is Mo64, with its lowest 32 atoms held, in a cell of 1.12 nm² by 22.5 Å, with a dipole correction. Its k-mesh is 2×2 shifted for structures and 3×3 for energies, which are extrapolated from a Gaussian smearing of 0.2 eV. Each energy had a search for lower electronic states. rev-vdW-DF2's also tested for a magnet, and the other methods have spin only where it found one. Wavenumbers are with the slab held still, so by the reduced mass the stretch of a bond to one of its atoms is too low, by up to about half where that atom is much the lighter. Reactants and products are each at their lowest found, and apart, from runs that aren't among those timed here. Atoms count as bonded within 1.22 times the sum of their covalent radii plus 0.1 Å, and hollows of different stacking aren't told apart.", "search": "The learned potential PET-MAD began 18 scans and 40 guesses with the bonds half made, and refined the lowest, which it also tried at 24 other places. Another learned potential climbed from 32 copies of the lowest tops. DFT tried 4 of the lowest paths, and a lower one may exist. Moves between sites and conformers are taken to be faster than the step. One calculator jumped between all these structures, which is the likely cause of any warning on its trajectory's energy.", "known_errors": ["Against 15 barriers of small molecules on Ru, Rh, Ir and NiAl, derived from measurements (three are those of functionals that match molecular beams, one of them RPBE), the mean absolute error was 0.41 eV (46% of the mean size) in rev-vdW-DF2, 0.50 (55%) in r²SCAN+rVV10, 0.35 (39%) in optB88-vdW and 0.16 (18%) in RPBE. On average rev-vdW-DF2 put the 7 from the gas 0.56 eV (77%) too low, the 5 splittings on the surface 0.29 eV (31%) too low and the 3 recombinations 0.28 eV (22%) too high. In rev-vdW-DF2, 29 differences between them of over 0.2 eV (0.87 on average) were 58% off, and 86% had the right sign. So rev-vdW-DF2 missed our pass mark (0.2 eV and 25%, with differences under 50% off and 85% right in sign). RPBE met it. Trends between faces are barely tested. No measured case had a halogen, a precursor or a large ligand, or was on Mo or a silicide.", "In all 26 whole reactions that were checked against tabulated enthalpies (of metal halides, carbonyls and RuO₄), all four methods put the way from the gaseous precursor to the film too far uphill, by a mean 1.6 to 1.9 eV a molecule (47% to 57% of the mean size). Their spread doesn't show this error, and how it's shared among the steps is unknown.", "A random 162 steps were searched again on PET-MAD alone, about three times as hard and from another seed. In rev-vdW-DF2 its top was over 0.1 eV lower (about 14% of a typical barrier) in 24, and that much higher in 11. Only 10 of the lower ones were converged saddles that lead to the products, and those were at most 0.5 eV lower.", "As a test of the program alone, VASP made r²SCAN+rVV10 single points on the same structures for 1099 steps of smaller fragments without spin. Its barriers differed from our DFT code's by a mean 0.004 eV (0.6% of their mean size), and by at most 0.03."], "outcome": "The top is a saddle that was converged on DFT's forces, with a negative curvature along its mode. DFT relaxations from its two sides gave the structures before and after it. Those could stop at 0.05 eV/Å, so either may be a shelf and no true minimum.", "top_above_the_reactants_eV": {"rev-vdW-DF2": 0.18, "r²SCAN+rVV10": 0.14, "optB88-vdW": 0.17, "RPBE": 0.37, "range": "0.23 eV, 107% of their mean size (0.04 eV without RPBE)"}, "reaction_energy_eV": {"rev-vdW-DF2": -0.27, "r²SCAN+rVV10": -0.34, "optB88-vdW": -0.3, "RPBE": -0.07, "range": "0.27 eV, 110% of their mean size (0.07 eV without RPBE)", "signs": "agree"}, "rates": {"about": "By transition-state theory, at kT/h over the highest in free energy of the top and the two sides, with no tunnelling, diffusion or count of equivalent paths. Where two fragments meet, a constant is per site, and is to be multiplied by both coverages. The adsorbate's atoms vibrate harmonically on a rigid slab, with imaginary modes and those under 50 cm⁻¹ raised to that, which understates the entropy of what is loosely bound.", "°C": [200, 300, 400], "forward": {"rev-vdW-DF2_zero_point_change_to_the_top_eV": -0.01, "rev-vdW-DF2_prefactor_over_the_top_at_300_°C_per_s": "6.9e+11", "log10_rate_constant_per_s": {"rev-vdW-DF2": [10.0, 10.3, 10.5], "r²SCAN+rVV10": [10.4, 10.7, 10.8], "optB88-vdW": [10.2, 10.5, 10.7], "RPBE": [7.9, 8.6, 9.1], "range": [2.5, 2.1, 1.7], "range_without_RPBE": [0.4, 0.4, 0.3]}}, "backward": {"rev-vdW-DF2_zero_point_change_to_the_top_eV": 0.0, "rev-vdW-DF2_prefactor_over_the_top_at_300_°C_per_s": "2.1e+12", "log10_rate_constant_per_s": {"rev-vdW-DF2": [7.5, 8.3, 8.9], "r²SCAN+rVV10": [7.2, 8.1, 8.7], "optB88-vdW": [7.4, 8.3, 8.9], "RPBE": [7.5, 8.4, 9.0], "range": [0.3, 0.3, 0.3], "range_without_RPBE": [0.3, 0.2, 0.2]}}}, "in_rev-vdW-DF2": {"apart": {"Mo(PF)F2*": "Mo to 4 Mo; F to 1 Mo; P to 3 Mo", "Mo(PF)F*": "Mo to 4 Mo; F to 1 Mo; P to 4 Mo", "F*": "F to 3 Mo"}, "along_the_path": {"before": {"eV_against_the_top_on_the_structures_mesh": -0.01, "parting_Mo1–F3_Å": 2.12, "bonded": "Mo to 4 Mo; F to 1 Mo (×2); P to 3 Mo"}, "top": {"eV_against_the_top_on_the_structures_mesh": 0.0, "parting_Mo1–F3_Å": 2.21, "bonded": "Mo to 4 Mo; F to 1 Mo (×2); P to 3 Mo"}, "after": {"eV_against_the_top_on_the_structures_mesh": -0.42, "parting_Mo1–F3_Å": 3.56, "bonded": "Mo to 4 Mo; F to 1 Mo; F to 3 Mo; P to 4 Mo"}}, "at_the_top": {"bonds_to_the_slab_Å": {"Mo1–Mo(s)": [2.44, 2.52, 2.89, 2.99], "F2–Mo(s)": [2.15], "F3–Mo(s)": [2.11], "P5–Mo(s)": [2.44, 2.48, 2.61]}, "own_bonds_Å": {"Mo1–F2": 2.08, "Mo1–F3": 2.21, "Mo1–P5": 2.39, "F4–P5": 1.64}, "bader_charge_e": -1.44, "bader_charges_e": {"Mo1": 0.73, "F2": -0.69, "F3": -0.71, "F4": -0.8, "P5": 0.03}, "work_function_eV": {"clean": 4.84, "with_it": 5.08}, "d_band_centre_of_the_bonded_atoms_when_clean_eV": -0.21, "largest_move_of_a_slab_atom_Å": 0.15, "wavenumbers_cm-1": "42i 66 94 117 138 160 198 212 238 265 269 319 390 419 702", "structure_Å": "Mo1 0.00 0.00 1.92; F2 -1.65 1.22 2.25; F3 0.82 2.05 2.08; F4 1.01 -2.92 3.35; P5 0.68 -2.29 1.87; Mo(s) -1.81 1.35 0.11; Mo(s) -0.89 -1.29 0.05; Mo(s) 1.11 1.36 0.10; Mo(s) 1.98 -1.22 0.04; Mo(s) 0.11 -3.82 0.05"}}, "run_times": ["a search for a fragment's poses with the learned potential PET-MAD (69 atoms): 481 s on 16 vCPUs (AMD EPYC).", "a search for a step's saddles with the learned potential PET-MAD (69 atoms): 1,190 s on 16 vCPUs (AMD EPYC).", "rev-vdW-DF2 search for a saddle and its ends in our DFT code, with the learned potential PET-MAD choosing the steps, 2 runs (69 atoms): 466 to 1,102 s each on 16 vCPUs (AMD EPYC).", "rev-vdW-DF2 relaxation of a slab in our DFT code (64 atoms): 29 s on 16 vCPUs (AMD EPYC).", "rev-vdW-DF2 single point on a slab in our DFT code, with a search for lower electronic states, 3 runs (64 to 69 atoms): 19 to 466 s each on 16 vCPUs (AMD EPYC).", "r²SCAN+rVV10 single point on a slab in our DFT code, with a search for lower electronic states, 2 runs (64 to 69 atoms): 123 to 202 s each on 16 vCPUs (AMD EPYC).", "optB88-vdW single point on a slab in our DFT code, with a search for lower electronic states, 2 runs (64 to 69 atoms): 37 to 77 s each on 16 vCPUs (AMD EPYC).", "RPBE single point on a slab in our DFT code, with a search for lower electronic states, 2 runs (64 to 69 atoms): 32 to 57 s each on 16 vCPUs (AMD EPYC).", "searches for saddles and their ends with a learned potential, and not DFT (69 atoms): 16 s on one shared H100.", "rev-vdW-DF2 force constants of an adsorbate by finite differences in our DFT code (69 atoms): 525 s on 16 vCPUs (AMD EPYC)."]}